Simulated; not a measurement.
{"formula": "V4GaAl3", "space_group": "C2/m", "property": "magnetic moments under pressure", "method": {"name": "r²SCAN, from cells of slightly less and more volume with the shape and atoms relaxed, at 0 K", "program": "dft", "known_error": "In our tests of r²SCAN on three strongly magnetic metals, the net moment's fall with pressure was within 12% of the measured one in two of them, but three times too small in YFe₂, and in 29 crystals whose d ln m/d ln V was 1 or more, another meta-GGA found no magnetic order in half, and typically differed by a factor of two in the rest."}, "notes": ["r²SCAN can give V, Cr or Mn moments that are too large, or that the real metal lacks, and may then make it far too soft. In one test, on ten metals in which a third or more of the atoms were of those elements and had at least 1 μB, three bulk moduli were 24 to 43% below the measured ones, and the rest within 18%.", "The remaining notes are on the crystal's structure and ground state.", "r²SCAN can give a metal moments that are too large, or that the real one lacks, and can choose the wrong order.", "r²SCAN's large moments on V made several metals' volumes over 5% too large in our tests."], "structure": {"cell": {"a": 9.071, "b": 3.489, "c": 8.168, "beta": 116.79}, "sites": [["V", "4i", 0.2499, 0, 0.3743], ["V", "4i", 0.2508, 0, 0.8761], ["Ga", "2a", 0, 0, 0], ["Al", "2c", 0, 0, 0.5], ["Al", "4i", 0.4996, 0, 0.7502]], "relaxed_in": "r²SCAN", "starting_structure": "a calculated one from the Alexandria database"}, "values": {"log_moment_slope_with_log_volume": 3.38, "hydrostatic_bulk_modulus_GPa": 110}, "ground_state": {"method": "r²SCAN", "program": "dft", "energy_above_hull_meV_per_atom": 32, "magnetic_order": "antiferromagnetic"}, "notes_on_the_results": {"notes": ["With 2% less and more volume (steps of 0.02 in ln V), and the shape and atoms relaxed, in the same magnetic order, the pressure changes by +2.30 and −2.10 GPa, which is a bulk modulus of 110 GPa. Each 1% of volume changes a by 0.21%, b by 0.43% and c by 0.41%, and the angles too.", "The integral of the spin density's size, which is 0.95 μB per atom, changes by −6.92% when squeezed and by +6.60% when stretched, so d ln m/d ln V is 3.38."]}, "run_times": {"this_property": ["r²SCAN relaxation in a fixed cell, 9 runs (8 atoms, 810 k-points, spin-polarised): from 26 s (1 step) to 47 s (3 steps) on 16 vCPUs (AMD EPYC), summing to 5.3 min."]}}